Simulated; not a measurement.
{"formula": "AgHgBr3", "space_group": "Cmc2_1", "property": "Bader charges", "method": {"name": "r²SCAN+rVV10, with Bader's analysis of the density", "program": "our DFT code", "known_error": "In our tests on over 100 crystals, our DFT code's and VASP's mean charges of an element differed by 0.01 e in the median, and by about 0.3 e at most, in perchlorates, where our DFT code's match a calculation with all the electrons."}, "notes": ["Sites are numbered by element in the order of the structure's list, and are given only where an element's atoms differ by 0.05 e or more.", "A Bader charge is not an oxidation state: in a salt it's usually smaller, and in an alloy it also counts how the atoms share the space.", "Our own script averages the atoms' charges, and gives any maximum of the density on a bond between two like atoms of a non-metal or metalloid to those atoms.", "The values leave out spin–orbit coupling.", "The remaining notes are on the crystal's structure and ground state.", "r²SCAN+rVV10 puts Cu's and Ag's filled d levels too high, so such a compound's gap is typically 1 to 2 eV too narrow, and can close."], "caution": "The crystal's structure or ground state is in some doubt; see the notes after the results.", "values": {"mean_charges_e": {"Ag": 0.52, "Hg": 0.7, "Br": -0.41}, "charges_of_unlike_sites_e": {"Br1": -0.41, "Br2": -0.44, "Br3": -0.37}, "mean_basin_volumes_Å3": {"Ag": 20.1, "Hg": 24.7, "Br": 33.6}}, "structure": {"cell": {"a": 4.252, "b": 19.818, "c": 6.909}, "sites": [["Ag", "4a", 0, 0.1624, 0], ["Hg", "4a", 0, 0.3701, -0.0358], ["Br", "4a", 0, 0.0647, 0.2932], ["Br", "4a", 0, 0.2665, 0.7268], ["Br", "4a", 0, 0.4056, 0.3169]], "relaxed_in": "r²SCAN+rVV10", "starting_structure": "a calculated one from the Alexandria database"}, "ground_state": {"method": "r²SCAN+rVV10", "program": "our DFT code", "energy_above_hull_meV_per_atom": 31, "magnetic_order": "none"}, "notes_on_the_results": {"notes": ["The remaining notes are on the crystal's structure and ground state.", "The crystal's relaxation moved far from the starting structure."]}, "run_times": {"this_property": ["Our DFT code, r²SCAN+rVV10 single point with Bader charges (10 atoms, 162 k-points): 32 s on 4 vCPUs (AMD EPYC)."]}}